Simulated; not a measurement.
{"formula": "Co3Ga2Al", "space_group": "P4/mmm", "property": "surface energy and work function", "of": {"face": "(1 0 0)", "termination": "half a plane of Ga2Al, with 3 Co at 1.43 Å beneath it as cut"}, "method": {"name": "r²SCAN on a slab", "program": "dft", "known_error": "In our r²SCAN tests on four faces of Fe and Ni, work functions were 0.25 to 1.0 eV too low, and Fe's mean surface energy matched measurement; other magnets' are untested."}, "notes": ["The slab was started in the crystal's magnetic order, and no other was tried at the face.", "The surface stress is rough: in our test on one face of a metal, it went from 0.8 to 1.9 N/m with the mesh and the thickness.", "The moments are sizes, for each element's outermost atoms, however deep those lie. Each is within a sphere whose radius is about 0.4 of its atom's shortest bond, so a change in that bond at the face changes the value by that alone.", "The cut leaves half of one plane on each side, and a face that ends in a whole plane can have very different values.", "The cut breaks 33.2 Co–Ga (2.46 to 2.47 Å), 16.6 Co–Al (2.47 Å), 12.5 Co–Co (2.87 Å), 12.5 Ga–Ga (2.82 to 2.87 Å), 8.3 Ga–Al (2.79 Å) and 4.2 Al–Al (2.87 Å) bonds per nm², for the two new faces together.", "The slab is bare and stoichiometric. A learned potential (PET-OMat) chose its cut and starting positions, from which r²SCAN relaxed it. A reconstruction may have been missed, and no other thickness was tried.", "The remaining notes are on the crystal's structure and ground state.", "r²SCAN can give a metal moments that are too large, or that the real one lacks, and can choose the wrong order."], "values": {"surface_energy_J_per_m2": 2.51, "work_function_eV": 4.39, "tensile_surface_stress_averaged_over_directions_N_per_m": 2.4, "outer_atoms_move_out_from_slab_middle_A": {"Ga": -0.12, "Al": -0.16}, "moment_within_spheres_of_topmost_atoms_μB": {"Co": 1.05}, "their_moment_within_spheres_in_the_crystal_μB": {"Co": 0.66}}, "structure": {"cell": {"a": 2.87, "c": 8.397}, "sites": [["Co", "1a", 0, 0, 0], ["Co", "2g", 0, 0, 0.3331], ["Ga", "2h", 0.5, 0.5, 0.168], ["Al", "1d", 0.5, 0.5, 0.5]], "relaxed_in": "r²SCAN", "starting_structure": "a calculated one from the Open Quantum Materials Database", "slab": {"atoms": 48, "thickness_A": 11.5, "surface_cell": {"a": 2.87, "b": 16.79, "gamma": 90.0}}}, "ground_state": {"method": "r²SCAN", "program": "dft", "energy_above_hull_meV_per_atom": 0, "magnetic_order": "antiferromagnetic"}, "notes_on_the_results": {"notes": ["Another cut of this face gives 2.41 J/m², as the mean of its two sides."]}, "run_times": {"this_property": ["The learned potential PET-OMat, first guess at the structure, which DFT may not use (12 atoms): 7 s on 4 vCPUs (AMD EPYC).", "The learned potential PET-OMat, screening and relaxations of candidate slabs, 4 runs: from 14 s (at most 105 atoms) to 4.0 min (at most 96 atoms, 11 faces) on 16 vCPUs (AMD EPYC), summing to 5.7 min.", "r²SCAN relaxation in a fixed cell, 4 runs (spin-polarised, cell with vacuum): from 28 s (24 atoms, 81 k-points, 4 steps) to 2.7 min (72 atoms, 27 k-points, 5 steps) on 16 vCPUs (AMD EPYC), summing to 7.6 min.", "r²SCAN single point, 7 runs (spin-polarised): from 33 s (12 atoms, 1,748 k-points) to 5.0 min (72 atoms, 56 k-points, cell with vacuum) on 16 vCPUs (AMD EPYC), summing to 15 min.", "Together these used 7.6 vCPU-hours.", "These runs were for 4 cuts of its faces together."]}}